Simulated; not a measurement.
{"material": "GaN with Mg on 8.33% of the cation sites and Ti on 8.33% of the cation sites, as a (0001) film at 0% biaxial strain", "series": ["GaN with 4 X on cation sites and 4 Ti on cation sites, in a cell of 48 formula units, as a film at 0% strain: the element X changes", "GaN with 4 Mg on cation sites and 4 X on cation sites, in a cell of 48 formula units, as a film at 0% strain: the element X changes", "GaN with n Mg on cation sites and n Ti on cation sites, in a cell of 48 formula units, as a film at 0% strain: the number n changes", "GaN with 4 Mg on cation sites and 4 Ti on cation sites, in a cell of 48 formula units, as a film: the strain changes"], "method": "Plane-wave PAW DFT in our DFT code, with static nuclei, in a neutral periodic cell of 48 formula units, Ga40Mg4Ti4N48. Structures were searched with the learned potential PET-MAD, which also proposed the steps, and relaxed on r²SCAN+rVV10's forces at the k-point (¼, ¼, ¼). Values in r²SCAN, PBEsol and LDA are each relaxed again in that functional, on its own lattice, and HSE06's are single points on the r²SCAN+rVV10 structures. Energies, gaps and charges are taken on four k-points that include Γ, after a search for lower electronic states, which also tries spin in the main method, and in the others if the gap is narrow. A gap is between the last filled and the first empty level there, a defect's included. The smooth cutoff is centred at 570 eV, or 510 eV in HSE06. The film is a bulk cell with no surfaces, whose plane is held at this strain from the same composition's stress-free wurtzite phase (positive is tensile). Its height is free. The cations are in one fixed quasi-random arrangement. Coordinations are Hoppe's effective ones, with their weighted bond lengths. The dopants' and vacancies' sites aren't searched again in the reversed state, so it can differ in energy. Uniform reversal is a climbing elastic band on which the columns of atoms along c are held in step. The atoms are otherwise free. A barrier is its top over the starting state. That top wasn't tested for a second unstable direction, so a lower way may lie beside it. The polarisation is half the charge that a reversal moves along c, by Berry phases. Those phases, and the images' and the reversed state's energies, are at (¼, ¼, ¼). The steepest slope is the field along c at which the band's own path would run downhill throughout. Nothing is relaxed in a field, so it only estimates the intrinsic coercive field. Real films switch by nuclei and moving walls, at lower fields. The free path holds no atoms, and its barrier depends on the cell's size. It was searched with PET-MAD, on which its way between the saddles rests. The other methods have only the saddle that is highest in the main one.", "known_errors": ["The checks against measurements give mean differences, for r²SCAN+rVV10 unless another method is named. Our marks were set beforehand. A value's is in brackets, and changes between compositions or stresses have to be within 50% of their size, with 80% going the right way.", "The polarisation, against the remanent one of AlScN, AlBN, AlYN, AlGdN, GaScN and ZnMgO films: 7% off on 15 values (mark 10%); the changes are 37% off; 6 of 6 go the right way. This met our marks.", "The steepest slope of a uniform reversal's energy against its polarisation, in stress-free cells, against alloy films' coercive fields: 4.0 times as large on 9 values (mark 50%). This missed our marks. In clamped AlScN it's 6 times. Films switch by nuclei and moving walls.", "That slope's relative changes, against those of coercive fields: the changes are 39% off; 12 of 14 go the right way. This met our marks.", "Barriers have no measured values. Other dopants weren't checked, nor the effects of vacancies.", "VASP's r²SCAN+rVV10 differs by 1% on 6 barriers (of 228 meV per formula unit on average).", "In undoped crystals, on 24 barriers (of 409 meV per formula unit on average), the differences from the RPA are 3% for r²SCAN+rVV10, 4% for r²SCAN, 8% for PBEsol, 4% for LDA and 2% for HSE06.", "The free path is searched twice, the second time harder, and the lower sound one is kept. ", "Our DFT code warns that the Berry phases' mesh is coarse, but 2×2×4 k-points changed 7 polarisations by 0.2% at most.", "Another quasi-random arrangement of the dopants changed 12 uniform barriers by 4% on average, and 19 meV per formula unit at most."], "starting_state": {"r²SCAN+rVV10": {"a_A": 3.204, "c_A": 5.173, "c_over_a": 1.615, "mean_u": 0.379, "least_and_most_buckling_of_a_column_A": [0.57, 0.67], "volume_per_cation_site_A3": 23.0, "by_element": {"Ga": {"coordination": 4.0, "bond_A": 1.945, "bader_charge_e": 1.66}, "Mg": {"coordination": 4.0, "bond_A": 2.045, "bader_charge_e": 1.7}, "Ti": {"coordination": 4.0, "bond_A": 1.928, "bader_charge_e": 2.04}, "N": {"coordination": 3.9, "bond_A": 1.95, "bader_charge_e": -1.7}}, "mean_stress_in_the_plane_GPa": 0.0}, "gap_eV": {"r²SCAN+rVV10": 2.09, "HSE06": 2.98}}, "uniform_reversal": {"by the layered hexagonal structure": {"motion": "Each buckled layer flattens, and buckles the other way.", "barrier_meV_per_formula_unit": {"r²SCAN+rVV10": 456.0, "r²SCAN": 454.4, "PBEsol": 432.1, "LDA": 450.8, "HSE06": 461.2}, "polarisation_uC_per_cm2": {"r²SCAN+rVV10": 130.9, "r²SCAN": 130.4, "PBEsol": 130.6, "LDA": 133.2}, "steepest_slope_as_a_field_there_and_back_MV_per_cm": {"r²SCAN+rVV10": [36.0, 34.6], "r²SCAN": [36.3, 34.6], "PBEsol": [34.2, 32.6], "LDA": [36.0, 34.3]}, "reversed_state's_energy_meV_per_formula_unit": {"r²SCAN+rVV10": 3.2, "r²SCAN": 3.2, "PBEsol": 3.0, "LDA": 3.0}, "r²SCAN+rVV10": {"anions'_mean_travel_against_the_cations_A": 1.252, "effective_charge_of_an_anion_over_that_travel_e": -3.0, "images": {"charge_switched_uC_per_cm2": [0.0, 5.7, 17.8, 36.0, 59.7, 91.0, 129.9, 171.9, 204.8, 231.7, 249.4, 257.8, 261.7], "energy_meV_per_formula_unit": [0.0, 13.3, 57.4, 141.7, 263.1, 393.3, 456.1, 384.6, 245.2, 112.2, 40.1, 11.7, 3.2], "largest_force_left_eV_per_A": 0.07}}, "top": {"r²SCAN+rVV10": {"a_A": 3.204, "c_A": 4.904, "c_over_a": 1.53, "mean_u": 0.4997, "least_and_most_buckling_of_a_column_A": [0.0, 0.01], "volume_per_cation_site_A3": 21.8, "by_element": {"Ga": {"coordination": 3.1, "bond_A": 1.855, "bader_charge_e": 1.7}, "Mg": {"coordination": 3.4, "bond_A": 1.961, "bader_charge_e": 1.7}, "Ti": {"coordination": 3.6, "bond_A": 1.895, "bader_charge_e": 2.06}, "N": {"coordination": 3.2, "bond_A": 1.866, "bader_charge_e": -1.73}}, "mean_stress_in_the_plane_GPa": -20.0}, "gap_eV": {"r²SCAN+rVV10": 1.97, "HSE06": 2.9}}}}, "lowest_free_path_found": {"search": "PET-MAD relaxed 10 paths, towards 1 reversed state. The one that was kept, by its r²SCAN+rVV10 top, began as the route by the layered hexagonal structure, taken by single columns. It has 22 high summits in PET-MAD, of which r²SCAN+rVV10 refined 1.", "barrier_meV_per_formula_unit": {"r²SCAN+rVV10": 103.8, "r²SCAN": 98.2, "PBEsol": 96.9, "LDA": 103.3, "HSE06": 95.9}, "r²SCAN+rVV10": {"barrier_eV_per_cell": 4.98, "barrier_over_the_lowest_uniform_one": 0.23, "columns_at_the_top": {"under a fifth of the way": 13, "on their way": 1, "over four fifths of the way": 10}}, "top": {"r²SCAN+rVV10": {"a_A": 3.204, "c_A": 5.258, "c_over_a": 1.641, "mean_u": 0.4825, "least_and_most_buckling_of_a_column_A": [-0.7, 0.69], "volume_per_cation_site_A3": 23.37, "by_element": {"Ga": {"coordination": 3.9, "bond_A": 1.936, "bader_charge_e": 1.67}, "Mg": {"coordination": 3.9, "bond_A": 2.038, "bader_charge_e": 1.7}, "Ti": {"coordination": 4.0, "bond_A": 1.923, "bader_charge_e": 2.04}, "N": {"coordination": 3.9, "bond_A": 1.942, "bader_charge_e": -1.7}}, "mean_stress_in_the_plane_GPa": -1.9}, "gap_eV": {"r²SCAN+rVV10": 2.11, "HSE06": 3.01}}}, "changes": {"from": "GaN with Mg on 8.33% of the cation sites and Ti on 8.33% of the cation sites, stress-free", "the barrier to uniform reversal by the layered hexagonal structure, in meV per formula unit": {"r²SCAN+rVV10": 105.1, "r²SCAN": 94.8, "PBEsol": 100.7, "LDA": 109.6, "HSE06": 104.3, "methods_agree_on_the_sign": "yes"}, "the barrier on the lowest free path found, in meV per formula unit": {"r²SCAN+rVV10": 1.4, "r²SCAN": 1.0, "PBEsol": 1.2, "LDA": 1.4, "HSE06": 2.1, "methods_agree_on_the_sign": "too close to tell"}, "the polarisation that reverses by the layered hexagonal structure, in μC/cm²": {"r²SCAN+rVV10": 0.0, "r²SCAN": 0.0, "PBEsol": 0.0, "LDA": 0.0, "methods_agree_on_the_sign": "too close to tell"}}, "r²SCAN+rVV10_structure_at_the_top_by_the_layered_hexagonal_structure": {"cell_A": [[9.612, 0.0, 0.0], [0.0, 11.099, 0.0], [0.0, 0.0, 9.808]], "fractional_positions": {"Ga": "0.0056 0.9993 0.9732; 0.1699 0.2457 0.9732; 0.0005 0.1648 0.2190; 0.1689 0.4142 0.2166; 0.9938 0.9988 0.4674; 0.1633 0.2498 0.4669; 0.9993 0.1667 0.7210; 0.1640 0.4120 0.7212; 0.0022 0.4998 0.9715; 0.1680 0.7537 0.9505; 0.0032 0.6686 0.2195; 0.1674 0.9177 0.2406; 0.9961 0.4996 0.4675; 0.1643 0.7486 0.4897; 0.9993 0.6656 0.7204; 0.1640 0.9215 0.7014; 0.3320 0.9992 0.9742; 0.4945 0.2506 0.9498; 0.3362 0.1673 0.2414; 0.4962 0.4132 0.2125; 0.5049 0.2505 0.4890; 0.3319 0.1624 0.6999; 0.3309 0.5008 0.9480; 0.4984 0.7498 0.9522; 0.4998 0.9201 0.2198; 0.5049 0.7513 0.4884; 0.5022 0.9212 0.7204; 0.8349 0.2532 0.9654; 0.6622 0.1670 0.1979; 0.6687 0.0001 0.4668; 0.8299 0.2470 0.4729; 0.6673 0.1635 0.7391; 0.8360 0.4166 0.7200; 0.6660 0.5010 0.9522; 0.8360 0.7471 0.9704; 0.8333 0.9194 0.1991; 0.6682 0.5000 0.4865; 0.8335 0.7531 0.4696; 0.6734 0.6708 0.7197; 0.8348 0.9183 0.7415", "Mg": "0.3360 0.9988 0.4665; 0.4999 0.4162 0.7256; 0.3333 0.6698 0.7219; 0.6641 0.9996 0.9726", "Ti": "0.3324 0.6665 0.2213; 0.3322 0.4992 0.4885; 0.8323 0.4147 0.2190; 0.6661 0.6668 0.2203", "N": "0.0004 0.9994 0.2194; 0.1668 0.2489 0.2215; 0.9973 0.1664 0.4660; 0.1622 0.4175 0.4652; 0.9983 0.0026 0.7209; 0.1655 0.2476 0.7183; 0.9994 0.1676 0.9736; 0.1681 0.4148 0.9716; 0.0022 0.4997 0.2192; 0.1693 0.7505 0.2220; 0.9980 0.6650 0.4630; 0.1582 0.9130 0.4679; 0.9998 0.4990 0.7198; 0.1597 0.7544 0.7183; 0.0043 0.6652 0.9764; 0.1680 0.9159 0.9741; 0.3323 0.0016 0.2267; 0.4995 0.2507 0.2202; 0.3335 0.1755 0.4715; 0.5019 0.4189 0.4733; 0.3326 0.9970 0.7143; 0.5002 0.2426 0.7187; 0.3337 0.1648 0.9696; 0.4971 0.4199 0.9637; 0.3327 0.4985 0.2374; 0.5000 0.7509 0.2208; 0.3352 0.6685 0.4581; 0.5089 0.9123 0.4642; 0.3240 0.4987 0.6979; 0.5092 0.7521 0.7203; 0.3317 0.6640 0.9834; 0.4922 0.9112 0.9757; 0.6676 0.0015 0.2129; 0.8327 0.2492 0.2164; 0.6668 0.1657 0.4672; 0.8308 0.4148 0.4495; 0.6701 0.9994 0.7257; 0.8330 0.2525 0.7221; 0.6663 0.1765 0.9690; 0.8329 0.4206 0.9894; 0.6628 0.4976 0.2187; 0.8343 0.7507 0.2177; 0.6687 0.6641 0.4498; 0.8316 0.9158 0.4687; 0.6757 0.5054 0.7206; 0.8368 0.7514 0.7223; 0.6653 0.6659 0.9899; 0.8412 0.9124 0.9712"}}, "run_times": ["one route's r²SCAN+rVV10 relaxations and elastic bands in our DFT code, with starts and steps from PET-MAD (96 atoms): 874 s on 8 vCPUs (AMD EPYC 9755).", "a search for paths with PET-MAD, and its r²SCAN+rVV10 saddles in our DFT code, 2 runs (96 atoms): 2,450 to 4,203 s each on 16 vCPUs (Intel Xeon 6975P-C).", "r²SCAN+rVV10 single points in our DFT code, with a search for lower electronic states and Bader charges (96 atoms): 600 s on 8 vCPUs (AMD EPYC 9755).", "the phases, bands and saddle relaxed again in r²SCAN, in our DFT code, with steps from PET-MAD (96 atoms): 640 s on 8 vCPUs (AMD EPYC 9755).", "r²SCAN single points in our DFT code, with a search for lower electronic states (96 atoms): 396 s on 8 vCPUs (AMD EPYC 9755).", "the phases, bands and saddle relaxed again in PBEsol, in our DFT code, with steps from PET-MAD (96 atoms): 422 s on 8 vCPUs (AMD EPYC 9755).", "PBEsol single points in our DFT code, with a search for lower electronic states (96 atoms): 75 s on 8 vCPUs (AMD EPYC 9755).", "the phases, bands and saddle relaxed again in LDA, in our DFT code, with steps from PET-MAD (96 atoms): 551 s on 8 vCPUs (AMD EPYC 9755).", "LDA single points in our DFT code, with a search for lower electronic states (96 atoms): 78 s on 8 vCPUs (AMD EPYC 9755).", "HSE06 single points in our DFT code, with a search for lower electronic states (96 atoms): 32 s on one H100.", "r²SCAN+rVV10 single points in our DFT code, with a search for lower electronic states and Berry phases (96 atoms): 770 s on 8 vCPUs (AMD EPYC 9755).", "r²SCAN single points in our DFT code, with a search for lower electronic states and Berry phases (96 atoms): 622 s on 8 vCPUs (AMD EPYC 9755).", "PBEsol single points in our DFT code, with a search for lower electronic states and Berry phases (96 atoms): 184 s on 8 vCPUs (AMD EPYC 9755).", "LDA single points in our DFT code, with a search for lower electronic states and Berry phases (96 atoms): 161 s on 8 vCPUs (AMD EPYC 9755)."]}